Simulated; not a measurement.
{"formula": "LiNd2IrO6", "space_group": "P2_1/c", "property": "relaxed structure and formation energy", "method": {"name": "r²SCAN", "program": "our DFT code", "known_error": "On compounds of trivalent lanthanides with 4f in the core in our tests, it missed measured volumes by 1.5% and five formation enthalpies by 0.1 eV per atom on average. Its competing phases and elements may have used any of our builds. Put on one zero, their energies agreed within 0.13 meV per atom in nine of ten, but about one magnetic run in fifty ended in another state."}, "notes": ["A learned potential took the relaxation's first steps, and DFT finished it. No distortion of lower symmetry was looked for, except any that an order of spins or orbitals brings, so the crystal may be unstable against one.", "The values with spin–orbit coupling rest on a further run, with no atom moved and the spins started along c. All the others leave it out.", "The hull is built from a list of measured and predicted phases of these elements, in the same method. Most of those were relaxed by a learned potential and then loosely by DFT, which in a few left the potential's cell as it was.", "A label such as O1 counts that element's sites, in the structure's order.", "The formation energy is relative to bcc Li, double hcp Nd, fcc Ir and O₂ molecules.", "Our list of phases has no other structure of this formula, so none was compared.", "Nd is calculated as trivalent, with its 4f electrons held in the core, so their moment and levels are left out. Its PAW file is pslibrary's, regenerated with an added f projector that was set by agreement with VASP.", "Holding 4f in the core leaves false steps in formation energy from one lanthanide to the next. In our tests against measurement, and relative to La₂O₃, the sesquioxides in plain r²SCAN are bound too weakly by 0.4 eV for each Pr, 0.25 for Nd and 0.1 for Sm, and too strongly by up to 0.1 for Tb to Er and 0.2 for Tm. Gd's and Lu's, with 4f in the valence, are 0.15 and 0.2 too weak on that scale. The steps are smaller in alloys. The energy above the hull mostly cancels these steps. A frozen 4f shell overstates the lanthanides' contraction. In our r²SCAN tests against measured cells, insulators' volumes were typically 2% too large with Pr or Nd and 1 to 2% too small with Dy to Tm, against 0.5% too large with Y, La or Lu.", "Its gap is called direct or indirect in the zone of the magnetic cell, which is twice as large as the crystal's primitive cell and folds its bands.", "Its values with spin–orbit coupling are our DFT code's without it, plus the changes that VASP finds in r²SCAN, since our DFT code can't add it with our PAW files that hold 4f electrons in the core.", "The magnetic orders were compared without spin–orbit coupling, which is strong on Ir, and can change which is lowest.", "r²SCAN can choose the wrong magnetic order, or give one to a crystal that really has none."], "caution": "Some of these results are doubtful; see the notes after them.", "structure": {"cell": {"a": 5.4, "b": 5.726, "c": 9.342, "beta": 123.53}, "sites": [["Li", "2a", 0, 0, 0], ["Nd", "4e", 0.2296, 0.0693, 0.7457], ["Ir", "2d", 0.5, 0, 0.5], ["O", "4e", 0.1523, 0.1906, 0.4515], ["O", "4e", 0.2747, 0.7162, 0.4527], ["O", "4e", 0.3421, 0.0261, 0.2514]], "relaxed_in": "r²SCAN", "before_relaxation": {"source": "a measured one from the Crystallography Open Database", "space_group": "P2_1/c", "cell": {"a": 5.429, "b": 5.741, "c": 9.383, "beta": 124.81}, "sites": [["Li", "2a", 0, 0, 0], ["Nd", "4e", 0.2331, 0.0671, 0.7487], ["Ir", "2d", 0.5, 0, 0.5], ["O", "4e", 0.1564, 0.1882, 0.4533], ["O", "4e", 0.2671, 0.711, 0.449], ["O", "4e", 0.348, 0.0277, 0.2543]]}}, "values": {"formation_energy_eV_per_atom": -2.533, "energy_above_hull_meV_per_atom": 0, "band_gap_eV": 0.34, "gap_is_direct": true, "least_direct_gap_eV": 0.34, "density_g_per_cm3": 8.05, "volume_Å3_per_atom": 12.04, "magnetic_order_without_4f_moments": "antiferromagnetic", "kind_of_order_is_decided_in_this_method": true, "net_moment_without_4f_moments_μB_per_formula_unit": 0.0, "formation_energy_with_spin_orbit_eV_per_atom": -2.536, "band_gap_with_spin_orbit_eV": 0.37, "dimensions_of_bonding": 3, "is_polar": false, "nearest_neighbours_Å": {"Ir–O": 1.93, "Li–O": 2.04, "Nd–O": 2.36}, "neighbours": {"Li": "6 O (2 at 2.04, 2 at 2.11 and 2 at 2.16 Å) [LiO₆ octahedron]", "Nd": "8 O at 2.36 to 2.74 Å [1 more O at 3.15 Å]", "Ir": "6 O (2 at 1.93, 2 at 1.99 and 2 at 2.00 Å) [IrO₆ octahedron]", "O1": "1 Ir at 2.00 Å, 1 Li at 2.11 Å and 3 Nd (1 at 2.38, 1 at 2.58 and 1 at 2.64 Å)", "O2": "1 Ir at 1.93 Å, 1 Li at 2.16 Å and 3 Nd (1 at 2.44, 1 at 2.60 and 1 at 2.74 Å)", "O3": "1 Ir at 1.99 Å, 1 Li at 2.04 Å and 2 Nd at 2.36 and 2.39 Å"}, "shortest_distances_of_other_pairs_Å": {"Li–Nd": 3.12, "Nd–Ir": 3.17, "Nd–Nd": 3.82, "Li–Ir": 3.9}, "lowest_mixture_of_other_formulas": [{"formula": "Nd5Ir2O12", "space_group": "C2/m", "share_of_atoms": 0.475, "formation_energy_eV_per_atom": -2.76, "structure_is_from": "Alexandria"}, {"formula": "Nd3IrO7", "space_group": "P2_1/c", "share_of_atoms": 0.275, "formation_energy_eV_per_atom": -2.813, "structure_is_from": "the Materials Project"}, {"formula": "Li4IrO5", "space_group": "P-1", "share_of_atoms": 0.25, "formation_energy_eV_per_atom": -1.69, "structure_is_by_analogy": true}], "energy_above_that_mixture_meV_per_atom": -26}, "measured": ["Measured at an unlisted temperature: a = 5.429 Å, b = 5.741 Å, c = 9.383 Å and β = 124.81° (Journal of Solid State Chemistry 178, 200, 2005; COD 1535685). The relaxed volume is 0.3% larger. In the measured cell, the relaxed fractional coordinates put every atom within 0.05 Å of its measured place.", "Measured: volume 12.01 Å³/atom (diffraction)."], "notes_on_the_results": {"notes": ["Through its 6 O, Li shares faces with 2 Nd, edges with 4 Nd, and corners with 2 Nd and 6 Ir. Through its 8 O, Nd shares faces with 1 Li and 1 Ir, edges with 2 Li, 4 Nd and 2 Ir, and corners with 1 Li, 6 Nd and 1 Ir. Through its 6 O, Ir shares faces with 2 Nd, edges with 4 Nd, and corners with 6 Li and 2 Nd.", "The relaxed crystal is itself among the listed phases, one from the Materials Project, and the Materials Project or the COD lists a sample in its space group.", "In VASP's r²SCAN, the gap with spin–orbit coupling is 0.37 eV, against 0.35 eV without it. Spin–orbit coupling changes the gap by at most a third, and on average narrows the direct gaps by under a third of the least one, so the bands are taken not to be inverted by it. Its band edges weren't searched for again with spin–orbit coupling, so its gap with that may be too wide.", "Without a U, the gap in r²SCAN of a compound with moments on an open d shell can be several times too narrow.", "By the formula's charges, its Ir has four 5d electrons, and in an octahedron spin–orbit coupling usually leaves such an ion with no moment (J = 0). So the real crystal may well have no moments on Ir, and no order of them. In our tests K₂OsBr₆ and Ba₂YIrO₆ kept their moments even with the coupling, though both are really non-magnetic (Warzanowski et al., doi:10.1103/PhysRevB.108.125120, 2023; and Hammerath et al., arXiv:1707.06027, 2017)."]}, "run_times": {"relaxation_and_ground_state": ["The learned potential PET-OMat, first guess at the structure, which DFT may not use (20 atoms): 9 s on 4 vCPUs (Intel Xeon).", "Our DFT code, r²SCAN single point, 2 runs (20 atoms): 12 s (72 k-points, light settings) and 17 s (36 k-points, spin-polarised) on 4 vCPUs (AMD EPYC).", "Our DFT code, r²SCAN single point, 15 runs (spin-polarised): from 7 s (20 atoms, 72 k-points, light settings) to 42 s (40 atoms, 96 k-points) on 16 vCPUs, summing to 4.8 min.", "Our DFT code, r²SCAN relaxation, 3 runs (spin-polarised): from 37 s (40 atoms, 36 k-points, 6 steps) to 85 s (40 atoms, 96 k-points, 5 steps) on 16 vCPUs (AMD EPYC), summing to 2.9 min.", "Our DFT code, r²SCAN single point with band energies, 3 runs (40 atoms, 96 k-points, spin-polarised): from 63 s (bands at 10 k-points) to 2.2 min (bands at 98 k-points) on 16 vCPUs (AMD EPYC), summing to 4.8 min."]}}